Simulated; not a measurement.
{"formula": "AgGe2SiP4", "space_group": "Fmm2", "property": "plasma frequency and Fermi velocity", "method": {"name": "r²SCAN", "program": "The DFT code and BoltzTraP2 26.3.1", "known_error": "In our tests on 28 metals, its plasma frequencies missed the measured ones by 13% in the median and were mostly too high, most of all in the magnets Fe and FeSn, at 1.7 and 2.6 times the measured."}, "notes": ["BoltzTraP2 interpolated the bands from 550 irreducible k-points. The sums over the Fermi surface are at 300 K, without spin–orbit coupling. The plasma frequency is Drude's, unscreened. All electrons are taken to have one mean free path λ, which isn't calculated. Correlations that make electrons heavier are left out."], "caution": "Some of these results are doubtful; see the notes after them.", "structure": {"cell": {"a": 7.684, "b": 8.31, "c": 10.187}, "sites": [["Ag", "4a", 0, 0, 0], ["Ge", "8b", 0.25, 0.25, 0.2489], ["Si", "4a", 0, 0, 0.5066], ["P", "8c", 0, 0.2334, 0.3888], ["P", "8d", 0.2368, 0, 0.636]], "relaxed_in": "r²SCAN", "starting_structure": "a calculated one from the Alexandria database"}, "values": {"plasma_frequency_eV": 3.48, "rms_fermi_velocity_1e5_m_per_s": 7.53, "resistivity_times_mean_free_path_1e-16_ohm_m2": 32.9, "lowest_plasma_frequency_eV": 1.43, "highest_plasma_frequency_eV": 5.64, "resistivity_times_mean_free_path_along_best_axis_1e-16_ohm_m2": 13.4, "resistivity_times_mean_free_path_along_worst_axis_1e-16_ohm_m2": 133}, "ground_state": {"method": "r²SCAN", "program": "dft", "energy_above_hull_meV_per_atom": 72, "magnetic_order": "none"}, "notes_on_the_results": {"notes": ["The plasma frequency is 5.64 eV along b, 1.61 along a and 1.43 along c, with a root mean square of 3.48. On their own k-mesh, these sums have 0.17 states per eV and atom at the Fermi level.", "The resistivity times λ is 13.4 × 10⁻¹⁶ Ω m² along b, 115 along a and 133 along c, with a harmonic mean of 32.9.", "Its free electrons move almost only along one direction. Such a metal often opens a gap by a Peierls distortion, which needs a larger cell or less symmetry than the relaxation allows."]}, "run_times": {"this_property": ["r²SCAN single point with band energies (8 atoms, 288 k-points, bands at 86 k-points): 19 s on 4 vCPUs (AMD EPYC).", "r²SCAN single point with band energies, 4 runs (8 atoms, 288 k-points): from 12 s (bands at 550 k-points) to 36 s (bands at 320 k-points) on 16 vCPUs (Intel Xeon), summing to 97 s.", "BoltzTraP2, band interpolation and Boltzmann transport, 3 runs (8 atoms, 4 bands): from 4 s (86 irreducible k-points) to 5 s (550 irreducible k-points) on 4 vCPUs (AMD EPYC), summing to 13 s.", "Together these used 28 vCPU-minutes."]}}